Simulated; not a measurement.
{"step": "ZrCp2* → Zr(Cp)* + (Cp)*", "abbreviations": {"Cp": "cyclopentadienyl, C5H5"}, "face": "D0₂₃-ZrAl₃(110)", "about": "Part of a network of reactions for the thermal atomic layer deposition of ZrAl3 on itself. The slab was cut from the crystal at rev-vdW-DF2's lattice (a = 4.007, c = 17.296 Å), and is 8.6 Å thick, with its lowest 57% of atoms held and Al outermost. In rev-vdW-DF2 it had the lowest surface energy of 26 endings of 5 low-index faces that aren't polar, each in its smallest cell, at chemical potentials midway between those of the film's equilibria with its two neighbouring solids. In rev-vdW-DF2's tests of this slab with Cl, CO and an adatom, a finer k-mesh than the energies' moved an energy of adsorption by up to 0.03 eV (1.9%), a wider cell (where the site was the same) by 0.01 eV (0.7%), and more held layers by 0.05 eV (3.6%), where the percentages are of those energies' mean size. The film is taken to be this form of the crystal, though it may grow in another, or be amorphous.", "method": "Plane-wave PAW DFT in our DFT code. rev-vdW-DF2 made the structures and vibrations, from starts that learned potentials proposed, and r²SCAN+rVV10, optB88-vdW and RPBE are single points on those structures. optB88-vdW is close kin to rev-vdW-DF2, so their agreement shows little, and RPBE has no dispersion, so it binds large fragments too weakly. A star marks what is adsorbed. Each fragment is alone in its cell on a clean face, where a film that grows is crowded and rough. Energies are electronic, with no zero-point energy unless they say so. The slab is Al110Zr30, with its lowest 80 atoms held, in a cell of 2.45 nm² by 27.5 Å, with a dipole correction. Its k-mesh is 2×2 shifted for structures and 2×2 shifted for energies, which are extrapolated from a Gaussian smearing of 0.2 eV. Each energy had a search for lower electronic states. rev-vdW-DF2's also tested for a magnet, and the other methods have spin only where it found one. Wavenumbers are with the slab held still, so by the reduced mass the stretch of a bond to one of its atoms is too low, by up to about half where that atom is much the lighter. Reactants and products are each at their lowest found, and apart, from runs that aren't among those timed here. Atoms count as bonded within 1.22 times the sum of their covalent radii plus 0.1 Å, and hollows of different stacking aren't told apart.", "search": "The learned potential PET-MAD began 32 scans, and refined the lowest, which it also tried at 24 other places. Another learned potential climbed from 32 copies of the lowest tops. DFT tried 3 of the lowest paths, and a lower one may exist. Moves between sites and conformers are taken to be faster than the step. One calculator jumped between all these structures, which is the likely cause of any warning on its trajectory's energy.", "known_errors": ["Against 15 barriers of small molecules on Ru, Rh, Ir and NiAl, derived from measurements (three are those of functionals that match molecular beams, one of them RPBE), the mean absolute error was 0.41 eV (46% of the mean size) in rev-vdW-DF2, 0.50 (55%) in r²SCAN+rVV10, 0.35 (39%) in optB88-vdW and 0.16 (18%) in RPBE. On average rev-vdW-DF2 put the 7 from the gas 0.56 eV (77%) too low, the 5 splittings on the surface 0.29 eV (31%) too low and the 3 recombinations 0.28 eV (22%) too high. In rev-vdW-DF2, 29 differences between them of over 0.2 eV (0.87 on average) were 58% off, and 86% had the right sign. So rev-vdW-DF2 missed our pass mark (0.2 eV and 25%, with differences under 50% off and 85% right in sign). RPBE met it. Trends between faces are barely tested. No measured case had a halogen, a precursor or a large ligand, or was on Mo or a silicide.", "In all 26 whole reactions that were checked against tabulated enthalpies (of metal halides, carbonyls and RuO₄), all four methods put the way from the gaseous precursor to the film too far uphill, by a mean 1.6 to 1.9 eV a molecule (47% to 57% of the mean size). Their spread doesn't show this error, and how it's shared among the steps is unknown.", "A random 162 steps were searched again on PET-MAD alone, about three times as hard and from another seed. In rev-vdW-DF2 its top was over 0.1 eV lower (about 14% of a typical barrier) in 24, and that much higher in 11. Only 10 of the lower ones were converged saddles that lead to the products, and those were at most 0.5 eV lower.", "As a test of the program alone, VASP made r²SCAN+rVV10 single points on the same structures for 1099 steps of smaller fragments without spin. Its barriers differed from our DFT code's by a mean 0.004 eV (0.6% of their mean size), and by at most 0.03."], "outcome": "The top is a saddle that was converged on DFT's forces, with a negative curvature along its mode. DFT relaxations from its two sides gave the structures before and after it. Those could stop at 0.05 eV/Å, so either may be a shelf and no true minimum. The saddle's mode hardly changes the reacting Zr–C distance, so it's mainly another motion, such as a turn, a slide or an approach to the slab.", "top_above_the_reactants_eV": {"rev-vdW-DF2": 0.32, "r²SCAN+rVV10": 0.37, "optB88-vdW": 0.26, "RPBE": 0.04, "range": "0.33 eV, 133% of their mean size (0.11 eV without RPBE)"}, "reaction_energy_eV": {"rev-vdW-DF2": -0.43, "r²SCAN+rVV10": -0.42, "optB88-vdW": -0.47, "RPBE": -0.78, "range": "0.36 eV, 69% of their mean size (0.05 eV without RPBE)", "signs": "agree"}, "rates": {"about": "By transition-state theory, at kT/h over the highest in free energy of the top and the two sides, with no tunnelling, diffusion or count of equivalent paths. Where two fragments meet, a constant is per site, and is to be multiplied by both coverages. The adsorbate's atoms vibrate harmonically on a rigid slab, with imaginary modes and those under 50 cm⁻¹ raised to that, which understates the entropy of what is loosely bound.", "°C": [200, 300, 400], "forward": {"rev-vdW-DF2_zero_point_change_to_the_top_eV": 0.0, "rev-vdW-DF2_prefactor_over_the_top_at_300_°C_per_s": "1.0e+13", "log10_rate_constant_per_s": {"rev-vdW-DF2": [9.6, 10.2, 10.7], "r²SCAN+rVV10": [9.0, 9.8, 10.3], "optB88-vdW": [10.3, 10.8, 11.1], "RPBE": [12.6, 12.7, 12.7], "range": [3.6, 2.9, 2.4], "range_without_RPBE": [1.3, 1.0, 0.8]}}, "backward": {"rev-vdW-DF2_zero_point_change_to_the_top_eV": -0.01, "rev-vdW-DF2_prefactor_over_the_top_at_300_°C_per_s": "2.2e+12", "log10_rate_constant_per_s": {"rev-vdW-DF2": [4.5, 5.9, 6.9], "r²SCAN+rVV10": [4.0, 5.5, 6.5], "optB88-vdW": [4.7, 6.1, 7.0], "RPBE": [3.8, 5.3, 6.3], "range": [0.9, 0.8, 0.7], "range_without_RPBE": [0.7, 0.6, 0.5]}}}, "in_rev-vdW-DF2": {"apart": {"ZrCp2*": "Zr to 5 Al; C to 1 Al", "Zr(Cp)*": "Zr to 5 Al", "(Cp)*": "C to 1 Al (×2)"}, "along_the_path": {"before": {"eV_against_the_top_on_the_structures_mesh": -0.27, "parting_Zr1–C16_Å": 2.77, "bonded": "Zr to 5 Al; C to 1 Al"}, "top": {"eV_against_the_top_on_the_structures_mesh": 0.0, "parting_Zr1–C16_Å": 4.22, "bonded": "Zr to 5 Al; C to 1 Al (×2)"}, "after": {"eV_against_the_top_on_the_structures_mesh": -0.7, "parting_Zr1–C16_Å": 4.93, "bonded": "Zr to 5 Al; C to 1 Al (×3)"}}, "at_the_top": {"bonds_to_the_slab_Å": {"Zr1–Al(s)": [2.8, 2.86, 2.88, 2.91, 2.93], "C18–Al(s)": [2.34], "C20–Al(s)": [2.28]}, "own_bonds_Å": {"Zr1–C2": 2.48, "Zr1–C4": 2.47, "C2–C4": 1.43, "Zr1–C6": 2.52, "C4–C6": 1.43, "Zr1–C8": 2.55, "C6–C8": 1.42, "Zr1–C10": 2.53, "C2–C10": 1.42, "C8–C10": 1.42, "C12–C14": 1.4, "C14–C16": 1.42, "C16–C18": 1.41, "C12–C20": 1.43, "C18–C20": 1.45}, "bader_charge_e": -0.09, "bader_charges_e": {"Zr1": 1.19, "C2": -0.17, "C4": -0.18, "C6": -0.15, "C8": -0.14, "C10": -0.15, "C12": -0.07, "C14": -0.06, "C16": -0.09, "C18": -0.26, "C20": -0.37}, "work_function_eV": {"clean": 4.21, "with_it": 4.18}, "largest_move_of_a_slab_atom_Å": 0.39, "wavenumbers_cm-1": "59i 45 48 54 79 96 102 105 107 129 148 234 291 300 314 550 588 594 597 711 716 753 765 768 776 804 814 819 825 827 851 861 869 979 988 996 1002 1044 1051 1055 1057 1108 1110 1233 1246 1306 1342 1344 1356 1407 1416 1417 1440 3036 3113 3120 3124 3131 3132 3138 3142 3145 3165", "structure_Å": "Zr1 0.00 0.00 1.27; C2 -0.39 -0.18 3.71; H3 -1.40 -0.24 4.10; C4 0.36 1.02 3.49; H5 0.02 2.04 3.68; C6 1.66 0.65 3.04; H7 2.48 1.33 2.84; C8 1.71 -0.77 2.99; H9 2.56 -1.36 2.66; C10 0.45 -1.28 3.40; H11 0.19 -2.33 3.48; C12 -4.74 1.86 2.64; H13 -4.85 2.95 2.60; C14 -3.61 1.15 3.05; H15 -2.67 1.60 3.37; C16 -3.88 -0.24 2.93; H17 -3.20 -1.05 3.16; C18 -5.18 -0.41 2.42; H19 -5.73 -1.34 2.33; C20 -5.74 0.92 2.23; H21 -6.82 1.11 2.22; Al(s) -0.13 -0.04 -1.53; Al(s) -0.01 -2.61 0.10; Al(s) -2.42 -1.14 0.12; Al(s) 2.21 1.07 -0.25; Al(s) -0.22 2.55 -0.17; Al(s) -4.90 0.30 0.20"}}, "notes": ["Whatever has over nine atoms other than H is in a wider cell than the rest. Each energy is taken against its own cell's clean slab."], "run_times": ["a search for a fragment's poses with the learned potential PET-MAD (161 atoms): 1,315 s on 16 vCPUs (Intel Xeon).", "a search for a step's saddles with the learned potential PET-MAD (161 atoms): 2,897 s on 16 vCPUs (Intel Xeon).", "rev-vdW-DF2 search for a saddle and its ends in our DFT code, with the learned potential PET-MAD choosing the steps, 2 runs (161 atoms): 1,466 to 1,728 s each on 16 vCPUs (Intel Xeon).", "rev-vdW-DF2 relaxation of a slab in our DFT code (140 atoms): 65 s on 16 vCPUs (AMD EPYC).", "rev-vdW-DF2 single point on a slab in our DFT code, with a search for lower electronic states, 3 runs (140 to 161 atoms): 54 to 789 s each on 16 vCPUs (AMD EPYC, Intel Xeon).", "r²SCAN+rVV10 single point on a slab in our DFT code, with a search for lower electronic states, 2 runs (140 to 161 atoms): 318 to 413 s each on 16 vCPUs (Intel Xeon).", "optB88-vdW single point on a slab in our DFT code, with a search for lower electronic states, 2 runs (140 to 161 atoms): 87 to 95 s each on 16 vCPUs (Intel Xeon).", "RPBE single point on a slab in our DFT code, with a search for lower electronic states, 2 runs (140 to 161 atoms): 33 to 49 s each on 16 vCPUs (AMD EPYC).", "searches for saddles and their ends with a learned potential, and not DFT (161 atoms): 34 s on one shared H100.", "rev-vdW-DF2 force constants of an adsorbate by finite differences in our DFT code, 4 runs (161 atoms): 891 to 1,943 s each on 16 vCPUs (AMD EPYC, Intel Xeon)."]}